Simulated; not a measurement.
{"material": "amorphous Y₀.₉Ge₀.₁O₁.₅₅ on 4H-SiC", "family": "amorphous insulators on GaN and silicon carbide", "design": {"channel": "4H-SiC", "host": "Y", "guest": "Ge", "share": 0.1, "nitrogen": 0}, "what": "one cell of amorphous Y₀.₉Ge₀.₁O₁.₅₅", "formula": "Y36Ge4O62", "method": "Quenched from the melt with the learned potential PET-MAD, which also gave the vibrations, and relaxed with its cell in r²SCAN (our DFT code). The gap with vibrations is from one snapshot, so its difference from the gap at rest is noisy. A gap is at Γ. It passes over one filled level for every 20 anions, and up to as many empty ones that are spread over fewer than ten atoms. The optical permittivity is from r²SCAN in VASP.", "check_against_measurements": {"summary": "Barriers for holes were compared with 18 photoemission values from three groups, mostly of simple oxides on GaN. A change of insulator within one group's values was 0.63 eV off, against 1.03 eV for predicting no change, but among the metal oxides alone it was hardly better than predicting no change. Barriers for electrons failed the same check (1.6 eV off, no better than no change), and oxynitrides, the interface's own dipole and the other properties are unchecked.", "properties": {"barrier for holes": {"bar": "missed, with an error in a change of 0.63 eV, where 0.5 was allowed and predicting no change gives 1.03", "least_change_taken_as_resolved": "0.65 eV"}}, "failed": {"barrier for electrons": "an error in a change of 1.63 eV, against a bar of 0.50 and 1.60 for predicting no change"}}, "known_limit": "Against 12 measured cases on GaN and SiC, ten of this method's conduction edges were within about 0.8 eV, as often high as low. MgO's was about 3 eV too low, and that of an oxide of Al and Ti 1.5 eV too high. So a change in the barrier for electrons between insulators was no better than predicting none.", "caveats": ["By our own rule, a cell is partly crystallised if its cations' strongest Bragg peak is over half a perfect crystal's. Glassy ones have 0.15 to 0.4 of it, and some lie between.", "The hybrid's gaps of these glasses can miss those of real films by about 2 eV either way. Silica's is 9.9 eV against a measured 8.9 (Afanas'ev and Stesmans, 2000), and MgO's barriers on GaN are 2.3 eV for holes and 0.1 for electrons, against a measured 1.2 and 2.8 (Supardan and colleagues, 2019)."], "quench_ps": 13.8, "partly_crystallised": false, "density_g_cm3": 4.918, "optical_permittivity_zz": 3.708, "gap_ev": {"r2scan": 4.164, "hse06": 5.16, "dielectric_dependent_pbe0": 6.074, "dielectric_dependent_pbe0_with_vibrations": 5.802}, "cations": {"Ge": {"anions_around": 4.25, "median_bond_angstrom": 1.779}, "Y": {"anions_around": 6.25, "median_bond_angstrom": 2.276}}, "largest_force_left_ev_angstrom": 0.022, "structure_from_learned_potential": {"lattice_angstrom": [[11.521, 0.0, 0.0], [0.0, 11.521, 0.0], [0.0, 0.0, 11.521]], "sites_fractional": [["Ge", 0.921, 0.4672, 0.2583], ["O", 0.9007, 0.3778, 0.627], ["Y", 0.2323, 0.1001, 0.7029], ["Y", 0.2182, 0.6037, 0.3773], ["Y", 0.253, 0.4798, 0.689], ["O", 0.2664, 0.7929, 0.0018], ["O", 0.1856, 0.6617, 0.7564], ["Y", 0.2524, 0.8984, 0.1601], ["O", 0.88, 0.3181, 0.8774], ["O", 0.4268, 0.0676, 0.775], ["O", 0.6269, 0.7441, 0.9329], ["Y", 0.029, 0.7075, 0.1542], ["O", 0.2482, 0.1117, 0.5158], ["O", 0.633, 0.5062, 0.9018], ["O", 0.3755, 0.2466, 0.032], ["Y", 0.0173, 0.2904, 0.7382], ["Y", 0.5617, 0.9266, 0.1669], ["Y", 0.7067, 0.013, 0.4242], ["Ge", 0.4837, 0.5839, 0.1867], ["Y", 0.512, 0.124, 0.9582], ["O", 0.6302, 0.3531, 0.3947], ["Y", 0.74, 0.7304, 0.5873], ["O", 0.1926, 0.7401, 0.2478], ["O", 0.3376, 0.6611, 0.5236], ["Y", 0.755, 0.8776, 0.9121], ["O", 0.7224, 0.8982, 0.2716], ["O", 0.206, 0.2878, 0.6817], ["O", 0.8728, 0.8811, 0.5277], ["Y", 0.0346, 0.9869, 0.9255], ["Y", 0.7895, 0.1865, 0.986], ["O", 0.5717, 0.4623, 0.1572], ["Y", 0.9743, 0.5297, 0.5279], ["Y", 0.4645, 0.7631, 0.4197], ["Y", 0.033, 0.0851, 0.4737], ["O", 0.087, 0.6924, 0.5034], ["Y", 0.5244, 0.6451, 0.8101], ["O", 0.9234, 0.0756, 0.315], ["Y", 0.8874, 0.9489, 0.1806], ["Y", 0.0007, 0.4304, 0.9835], ["O", 0.1295, 0.2953, 0.0484], ["Y", 0.5449, 0.2744, 0.2502], ["O", 0.8646, 0.5596, 0.9168], ["O", 0.5508, 0.1001, 0.5463], ["Y", 0.8705, 0.9932, 0.6854], ["O", 0.8303, 0.7856, 0.0724], ["O", 0.9415, 0.8479, 0.8265], ["O", 0.8256, 0.119, 0.5402], ["O", 0.428, 0.8022, 0.7602], ["Y", 0.4067, 0.058, 0.41], ["Y", 0.2488, 0.2964, 0.4695], ["O", 0.3829, 0.5105, 0.8347], ["O", 0.8684, 0.6737, 0.4519], ["O", 0.6572, 0.3615, 0.6294], ["O", 0.6292, 0.5942, 0.6664], ["O", 0.9358, 0.1016, 0.0695], ["Y", 0.5251, 0.9377, 0.656], ["O", 0.0982, 0.9073, 0.4794], ["O", 0.1612, 0.4684, 0.5121], ["O", 0.6675, 0.0135, 0.0185], ["Y", 0.7676, 0.4663, 0.7641], ["Y", 0.5092, 0.2481, 0.6675], ["O", 0.5547, 0.2687, 0.8436], ["O", 0.8787, 0.6119, 0.6803], ["O", 0.203, 0.0975, 0.9156], ["O", 0.4088, 0.899, 0.2863], ["O", 0.0801, 0.6058, 0.0022], ["O", 0.8493, 0.057, 0.86], ["O", 0.191, 0.9229, 0.7606], ["Y", 0.7789, 0.2985, 0.5006], ["O", 0.5793, 0.7074, 0.1882], ["Y", 0.7529, 0.7131, 0.3026], ["Ge", 0.2361, 0.1864, 0.0385], ["O", 0.0583, 0.8921, 0.0882], ["Y", 0.2567, 0.6194, 0.9431], ["O", 0.3963, 0.5686, 0.0632], ["Y", 0.0346, 0.2018, 0.2078], ["O", 0.4156, 0.9805, 0.0465], ["O", 0.6273, 0.6474, 0.4323], ["O", 0.6159, 0.8645, 0.498], ["Y", 0.3364, 0.9114, 0.8807], ["O", 0.8418, 0.5805, 0.1921], ["O", 0.2023, 0.0983, 0.1605], ["Y", 0.725, 0.6151, 0.0321], ["O", 0.4043, 0.3872, 0.5832], ["O", 0.5759, 0.0838, 0.2939], ["O", 0.7055, 0.8866, 0.7208], ["O", 0.0878, 0.2417, 0.3834], ["Y", 0.5521, 0.4873, 0.5077], ["O", 0.919, 0.3546, 0.1554], ["O", 0.0344, 0.1044, 0.6784], ["Ge", 0.985, 0.8009, 0.4508], ["O", 0.3806, 0.901, 0.5346], ["O", 0.0562, 0.5368, 0.2744], ["Y", 0.4979, 0.4009, 0.9746], ["O", 0.0886, 0.453, 0.8125], ["O", 0.3841, 0.2413, 0.347], ["O", 0.4096, 0.58, 0.3194], ["Y", 0.2307, 0.7976, 0.6134], ["O", 0.6179, 0.2463, 0.0681], ["O", 0.8761, 0.4252, 0.3946], ["Y", 0.9982, 0.6646, 0.8185], ["O", 0.9475, 0.8085, 0.3005]]}, "structure_after_r2scan": {"lattice_angstrom": [[11.201, 0.118, -0.187], [0.118, 11.664, 0.144], [-0.187, 0.144, 11.593]], "sites_fractional": [["Ge", 0.9274, 0.4688, 0.2608], ["O", 0.9125, 0.3811, 0.6337], ["Y", 0.2322, 0.0958, 0.7118], ["Y", 0.2278, 0.5949, 0.3769], ["Y", 0.2539, 0.466, 0.6983], ["O", 0.2872, 0.7684, 0.008], ["O", 0.185, 0.6562, 0.7555], ["Y", 0.2548, 0.8923, 0.1503], ["O", 0.8769, 0.3255, 0.8825], ["O", 0.4271, 0.0532, 0.7833], ["O", 0.6099, 0.7463, 0.9248], ["Y", 0.0339, 0.7056, 0.1571], ["O", 0.2457, 0.1099, 0.5229], ["O", 0.6348, 0.5044, 0.8957], ["O", 0.3586, 0.2518, 0.9962], ["Y", 0.025, 0.2809, 0.7582], ["Y", 0.559, 0.9329, 0.1698], ["Y", 0.718, 0.0122, 0.4198], ["Ge", 0.4878, 0.5796, 0.1897], ["Y", 0.4974, 0.1225, 0.9565], ["O", 0.6302, 0.3547, 0.3965], ["Y", 0.7403, 0.7331, 0.5822], ["O", 0.2076, 0.7348, 0.2494], ["O", 0.3548, 0.6572, 0.518], ["Y", 0.7459, 0.88, 0.9109], ["O", 0.7233, 0.8958, 0.2719], ["O", 0.2071, 0.2829, 0.6793], ["O", 0.8746, 0.8868, 0.5247], ["Y", 0.0355, 0.9952, 0.9261], ["Y", 0.772, 0.1905, 0.9717], ["O", 0.6053, 0.49, 0.1439], ["Y", 0.9806, 0.535, 0.5348], ["Y", 0.4668, 0.7682, 0.4076], ["Y", 0.032, 0.0814, 0.4781], ["O", 0.0979, 0.6898, 0.4964], ["Y", 0.5224, 0.6375, 0.7964], ["O", 0.9178, 0.0678, 0.3157], ["Y", 0.8853, 0.949, 0.1756], ["Y", 0.9948, 0.4365, 0.9904], ["O", 0.1282, 0.3154, 0.0778], ["Y", 0.5409, 0.2709, 0.2603], ["O", 0.862, 0.5689, 0.9117], ["O", 0.5442, 0.1008, 0.551], ["Y", 0.8674, 0.9934, 0.6864], ["O", 0.8183, 0.7884, 0.0733], ["O", 0.9364, 0.855, 0.8299], ["O", 0.825, 0.1233, 0.5368], ["O", 0.4182, 0.792, 0.7366], ["Y", 0.4018, 0.0588, 0.4112], ["Y", 0.2426, 0.2937, 0.4759], ["O", 0.3881, 0.5048, 0.8393], ["O", 0.8728, 0.6822, 0.4521], ["O", 0.6654, 0.3641, 0.6278], ["O", 0.6322, 0.5939, 0.6595], ["O", 0.9236, 0.1054, 0.0695], ["Y", 0.5219, 0.9366, 0.649], ["O", 0.1042, 0.904, 0.4904], ["O", 0.1669, 0.4686, 0.5169], ["O", 0.6606, 0.0146, 0.0183], ["Y", 0.7749, 0.4693, 0.7609], ["Y", 0.526, 0.2482, 0.6679], ["O", 0.5863, 0.2511, 0.8478], ["O", 0.8855, 0.6178, 0.68], ["O", 0.1437, 0.1598, 0.8914], ["O", 0.4037, 0.9129, 0.2836], ["O", 0.0758, 0.6104, 0.003], ["O", 0.8394, 0.0616, 0.8546], ["O", 0.1903, 0.9359, 0.8088], ["Y", 0.7906, 0.3055, 0.5019], ["O", 0.5548, 0.7187, 0.1988], ["Y", 0.7553, 0.7121, 0.2974], ["Ge", 0.2147, 0.2057, 0.0223], ["O", 0.0583, 0.8871, 0.0855], ["Y", 0.2569, 0.5993, 0.9503], ["O", 0.3861, 0.5333, 0.0822], ["Y", 0.027, 0.1998, 0.207], ["O", 0.4076, 0.9759, 0.0421], ["O", 0.6324, 0.6517, 0.4302], ["O", 0.6131, 0.87, 0.4914], ["Y", 0.3577, 0.8818, 0.8844], ["O", 0.853, 0.5874, 0.1883], ["O", 0.1896, 0.0935, 0.1248], ["Y", 0.7217, 0.6166, 0.0276], ["O", 0.4085, 0.3846, 0.5891], ["O", 0.5755, 0.0867, 0.2963], ["O", 0.703, 0.8821, 0.7173], ["O", 0.0779, 0.2391, 0.3847], ["Y", 0.5469, 0.4923, 0.5018], ["O", 0.912, 0.3576, 0.164], ["O", 0.0321, 0.1002, 0.6769], ["Ge", 0.9899, 0.8027, 0.4506], ["O", 0.3766, 0.898, 0.5252], ["O", 0.0689, 0.5312, 0.2706], ["Y", 0.508, 0.3984, 0.9788], ["O", 0.1047, 0.44, 0.8333], ["O", 0.375, 0.2405, 0.348], ["O", 0.4251, 0.5534, 0.3251], ["Y", 0.2446, 0.7834, 0.6093], ["O", 0.5997, 0.248, 0.0777], ["O", 0.8788, 0.4406, 0.3981], ["Y", 0.9982, 0.6766, 0.8227], ["O", 0.9562, 0.81, 0.2988]]}, "run_times": ["r²SCAN and HSE06 on the channel's crystal in our DFT code (8 atoms): 8 s on 16 vCPUs (Intel Xeon).", "melt, quench and vibrations of the glass with PET-MAD, 6 runs (102 atoms): 1,871 to 2,414 s each on 4 vCPUs (AMD EPYC).", "r²SCAN relaxation of the glass in our DFT code, 6 runs (102 atoms): 98 to 624 s each on 16 vCPUs (AMD EPYC, Intel Xeon).", "levels of the glass in our DFT code, once with HSE06 and twice with dielectric-dependent PBE0, 6 runs (102 atoms): 243 to 531 s each on 16 vCPUs (AMD EPYC, Intel Xeon).", "melt and quench of the insulator on the channel with PET-MAD, 10 runs (277 atoms): 1,085 to 1,620 s each on 16 vCPUs (AMD EPYC, Intel Xeon).", "r²SCAN relaxation of the stack in our DFT code, 10 runs (373 atoms): 204 to 684 s each on 16 vCPUs (AMD EPYC, Intel Xeon)."]}